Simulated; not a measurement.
{"formula": "PbSnTe2", "space_group": "P4/mmm", "property": "refractive index and optical absorption", "method": {"name": "r²SCAN+rVV10 by independent particles, moved to HSE06's gap, without excitons, local fields, phonons or spin–orbit coupling", "program": "dft"}, "notes": ["The remaining notes are on the crystal's structure and ground state.", "Without spin–orbit coupling, the gap in r²SCAN+rVV10 of a compound of Pb, Bi or Po can be far wider than the real one, as it is in PbTe and Bi₂Te₃.", "With spin–orbit coupling a gap in r²SCAN+rVV10 is usually too narrow, so it needn't be nearer the real one than the gap without."], "caution": "Some of these results are doubtful; see the notes after them.", "values": {"refractive_index_at_589_nm": null, "onset_of_direct_absorption_at_1_per_μm_eV": null}, "structure": {"cell": {"a": 4.537, "c": 6.414}, "sites": [["Pb", "1a", 0, 0, 0], ["Sn", "1d", 0.5, 0.5, 0.5], ["Te", "1b", 0, 0, 0.5], ["Te", "1c", 0.5, 0.5, 0]], "relaxed_in": "r²SCAN+rVV10", "starting_structure": "an ordered model of a disordered alloy, made by putting other elements into a structure from the Materials Project or the Crystallography Open Database and relaxing it with the learned potential PET-OMat"}, "ground_state": {"method": "r²SCAN+rVV10", "program": "dft", "energy_above_hull_meV_per_atom": 8, "magnetic_order": "none"}, "notes_on_the_results": {"notes": ["The unshifted direct gap is under 0.15 eV. The dipoles grow as one over that gap, and a shift doesn't shrink them, so the absorption near the edge can be far too high. So none of the figures in these notes is given as a value.", "Optical spectrum by independent particles, in the DFT code with r²SCAN+rVV10, without excitons, local fields, phonons or spin–orbit coupling. Every transition is moved up by 0.15 eV, which makes the least direct gap 0.28 eV, as in HSE06. That is also its band gap.", "The transition across r²SCAN+rVV10's least direct gap, at R, is weak: its Kane energy 2|p|²/m is 0.98 eV, as a mean over polarisations (1.5 across c and 0.00 along c). The first one at that point whose mean Kane energy is 1 eV or more lies 0.04 eV higher.", "Averaged over polarisations, absorption reaches 1 per μm (10⁴ cm⁻¹) at 0.52 eV, which is 0.24 eV above the band gap of 0.28 eV, and 10 per μm at 1.13 eV. At 589 nm (2.10 eV) it is 115 per μm.", "The polarisations' onsets lie close together: their spread, from where one reaches 1 per μm to where all do, is 0.01 eV.", "Up to 7 eV, the mean ε₂ has a peak of 64 at 2.1 eV.", "With the ions held, the mean permittivity is 32.59 in the static limit, for a long-wave index of 5.71 and a birefringence of 0.036. At 589 nm the mean refractive index is 6.09 (6.72 across c and 4.77 along c), with a birefringence of 1.949. That photon's energy lies above the direct gap, so the index there is the real part of a complex one, and can change fast with the wavelength. The mean index doesn't rise from 656 nm to 486, where it is 7.06 and 3.59, so it has no Abbe number.", "Sunlight (AM1.5G) offers 69.0 mA/cm² above the band gap of 0.28 eV, of which a film 500 nm thick on a mirror, with no reflection at its front, absorbs 65.4. With only the radiative loss of a perfect absorber with that gap, the film's efficiency would be 4.0%.", "The shift exceeds the gap that it corrects, so the strength of the absorption near the edge is uncertain. With Pb, spin–orbit coupling could lower the edge by as much as 1.2 eV. If p, d or f levels of Pb and Te form a band edge, spin–orbit coupling mixes them, which can brighten a weak or forbidden transition, though not one that parity forbids."], "on_the_method": {"known_error": "Our tests don't cover a spectrum that fails its checks."}}, "run_times": {"this_property": ["HSE06 single point with band energies, 4 runs (4 atoms, 108 k-points): from 12 s (bands at 1 k-point) to 16 s (bands at 4 k-points) on 16 vCPUs (AMD EPYC), summing to 52 s.", "r²SCAN+rVV10 single point with independent-particle optics, 2 runs (4 atoms, 256 k-points): 9 s (1 k-point for the optics, 7 empty bands) and 3.3 min (24 empty bands) on 4 vCPUs (AMD EPYC).", "Together these used 28 vCPU-minutes."]}}